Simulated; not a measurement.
{"formula": "Cs5Tl9", "space_group": "P-62m", "property": "Bader charges", "method": {"name": "r²SCAN, with Bader's analysis of the density", "program": "our DFT code", "known_error": "In our tests on over 100 crystals, our DFT code's and VASP's mean charges of an element differed by 0.01 e in the median, and by about 0.3 e at most, in perchlorates, where our DFT code's match a calculation with all the electrons."}, "notes": ["Sites are numbered by element in the order of the structure's list, and are given only where an element's atoms differ by 0.05 e or more.", "A Bader charge is not an oxidation state: in a salt it's usually smaller, and in an alloy it also counts how the atoms share the space.", "Our own script averages the atoms' charges, and gives any maximum of the density on a bond between two like atoms of a non-metal or metalloid to those atoms.", "Electrons between the atoms, as in an electride, count as an atom's unless the density has a maximum there.", "The values leave out spin–orbit coupling."], "values": {"mean_charges_e": {"Cs": 0.66, "Tl": -0.37}, "charges_of_unlike_sites_e": {"Cs1": 0.67, "Cs2": 0.7, "Cs3": 0.64, "Cs4": 0.67, "Tl1": -0.5, "Tl2": -0.41, "Tl3": -0.43, "Tl4": -0.43, "Tl5": -0.33, "Tl6": -0.23}, "mean_basin_volumes_Å3": {"Cs": 46.2, "Tl": 41.1}}, "structure": {"cell": {"a": 10.632, "c": 18.494}, "sites": [["Cs", "1a", 0, 0, 0], ["Cs", "2d", "1/3", "2/3", 0.5], ["Cs", "6i", 0.2741, 0, 0.1859], ["Cs", "6i", 0.6134, 0, 0.3124], ["Tl", "2e", 0, 0, 0.3566], ["Tl", "3g", 0.7896, 0, 0.5], ["Tl", "4h", "1/3", "2/3", 0.1461], ["Tl", "6i", 0.276, 0, 0.412], ["Tl", "6i", 0.6202, 0, 0.0948], ["Tl", "6j", 0.172, 0.4667, 0]], "relaxed_in": "r²SCAN", "starting_structure": "a calculated one from the Open Quantum Materials Database"}, "ground_state": {"method": "r²SCAN", "program": "our DFT code", "energy_above_hull_meV_per_atom": 0, "magnetic_order": "none"}, "run_times": {"this_property": ["Our DFT code, r²SCAN single point with Bader charges (42 atoms, 75 k-points): 57 s on 16 vCPUs (AMD EPYC)."]}}